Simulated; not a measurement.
{"formula": "Zr8Rh3Cu", "space_group": "P4/mmm", "property": "Bader charges", "method": {"name": "r²SCAN, with Bader's analysis of the density", "program": "our DFT code", "known_error": "In our tests on over 100 crystals, our DFT code's and VASP's mean charges of an element differed by 0.01 e in the median, and by about 0.3 e at most, in perchlorates, where our DFT code's match a calculation with all the electrons."}, "notes": ["A Bader charge is not an oxidation state: in a salt it's usually smaller, and in an alloy it also counts how the atoms share the space.", "Our own script averages the atoms' charges, and gives any maximum of the density on a bond between two like atoms of a non-metal or metalloid to those atoms.", "Electrons between the atoms, as in an electride, count as an atom's unless the density has a maximum there."], "caution": "Some of these results are doubtful; see the notes after them.", "structure": {"cell": {"a": 3.289, "c": 21.455}, "sites": [["Zr", "2g", 0, 0, 0.1714], ["Zr", "2g", 0, 0, 0.3242], ["Zr", "2h", 0.5, 0.5, 0.0764], ["Zr", "2h", 0.5, 0.5, 0.4212], ["Rh", "1a", 0, 0, 0], ["Rh", "2h", 0.5, 0.5, 0.2474], ["Cu", "1b", 0, 0, 0.5]], "relaxed_in": "r²SCAN", "starting_structure": "a calculated one, made by putting other elements into a structure from the Materials Project or the Crystallography Open Database and relaxing it with the learned potential PET-OMat"}, "values": {"mean_charges_e": {"Zr": null, "Rh": -1.68, "Cu": -1.21}, "mean_basin_volumes_Å3": {"Zr": 17.3, "Rh": 23.1, "Cu": 20.1}, "electrons_outside_the_atoms_per_formula_unit": null}, "ground_state": {"method": "r²SCAN", "program": "our DFT code", "energy_above_hull_meV_per_atom": 13, "magnetic_order": "none"}, "notes_on_the_results": {"notes": ["The density has maxima away from the nuclei, whose 0.82 electrons per formula unit belong to no atom.", "Some are so faint that a small change of the density could remove them. Zr has +0.88 e with them and about +0.78 without, so its charge is not settled."]}, "run_times": {"this_property": ["Our DFT code, r²SCAN single point with Bader charges (12 atoms, 484 k-points): 94 s on 4 vCPUs (AMD EPYC)."]}}